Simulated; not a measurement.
{"formula": "K2PdAs2", "space_group": "Cmcm", "property": "band gap under pressure", "method": {"name": "r²SCAN+rVV10, from cells of slightly less and more volume with the shape and atoms relaxed, at 0 K", "program": "dft", "known_error": "In our tests of r²SCAN on nine mostly stiff crystals without moments, the gap's dE/d ln V was on average 1.0 eV from the measured one and its dE/dP 7 meV per GPa, though a soft crystal's error per GPa can be many times that."}, "caution": "The crystal's structure or ground state is in some doubt; see the notes after the results.", "structure": {"cell": {"a": 6.437, "b": 14.308, "c": 5.954}, "sites": [["K", "4c", 0, 0.2046, 0.25], ["K", "4c", 0, 0.5821, 0.25], ["Pd", "4a", 0, 0, 0], ["As", "8g", 0.1871, 0.8869, 0.25]], "relaxed_in": "r²SCAN+rVV10", "starting_structure": "a calculated one from the Materials Project"}, "values": {"gap_slope_with_pressure_meV_per_GPa": -87.4, "gap_slope_with_log_volume_eV": 2.2, "least_direct_gap_slope_with_log_volume_eV": 1.61, "hydrostatic_bulk_modulus_GPa": 25.2}, "ground_state": {"method": "r²SCAN+rVV10", "program": "dft", "energy_above_hull_meV_per_atom": 0, "band_gap_eV": 0.84, "magnetic_order": "none"}, "notes_on_the_results": {"notes": ["With 2% less and more volume (steps of 0.02 in ln V), and the shape and atoms relaxed, the pressure changes by +0.53 and −0.47 GPa, which is a bulk modulus of 25.2 GPa. Each 1% of volume changes a by 0.41%, b by 0.35% and c by 0.24%.", "The r²SCAN+rVV10 gap changes by −44 meV when squeezed and by +44 meV when stretched, so dE/d ln V is 2.20 eV and dE/dP is −87.4 meV per GPa.", "The least direct gap changes by −32 meV when squeezed and by +32 meV when stretched, so its dE/d ln V is 1.61 eV and its dE/dP is −64.0 meV per GPa.", "The remaining notes are on the crystal's structure and ground state.", "At its size, the gap in r²SCAN+rVV10 is typically 20 to 40% too narrow, by our tests, and can be under half the real one."]}, "run_times": {"this_property": ["r²SCAN+rVV10 relaxation in a fixed cell, 6 runs (10 atoms, 160 k-points): from 9 s (1 step) to 19 s (4 steps) on 16 vCPUs (AMD EPYC), summing to 83 s.", "r²SCAN+rVV10 single point with band energies, 3 runs (10 atoms, 96 k-points, bands at 50 k-points): 7 to 10 s each on 16 vCPUs (AMD EPYC), summing to 25 s.", "Together these used 29 vCPU-minutes."]}}